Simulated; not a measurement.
{"formula": "HoCoB5O10", "space_group": "P2_1/c", "property": "band gap", "method": {"name": "HSE06, without phonons or spin–orbit coupling", "program": "our DFT code", "known_error": "In our tests on 44 magnetic insulators of 3d metals, HSE06 missed the measured gap, mostly an edge of absorption, by 0.7 eV on average, and was usually too wide."}, "notes": ["HSE06's band edges were sought on its k-mesh, at points where the ground state's bands lie at or near their edges, and where its own levels pointed to a narrower gap. So a place that symmetry doesn't fix is usually taken from those bands, and is only rough.", "Real 4f levels can lie within the gap, and absorb light below it.", "Excitations within a partly filled d shell can absorb light far below this gap.", "Coordinates of k are in the reciprocal axes of the conventional cell.", "The remaining notes are on the crystal's structure and ground state.", "Ho is calculated as trivalent, with its 4f electrons held in the core, so their moment and levels are left out. Its PAW file is pslibrary's, regenerated with an added f projector that was set by agreement with VASP.", "r²SCAN+U can choose the wrong magnetic order, or give one to a crystal that really has none."], "caution": "The crystal's structure or ground state is in some doubt; see the notes after the results.", "values": {"band_gap_eV": 5.05, "gap_type": "direct", "valence_top_at": "near k = (0.4, 0, −0.22)", "conduction_bottom_at": "near k = (0.4, 0, −0.22)", "least_direct_gap_eV": 5.05, "sizes_of_the_largest_moments_within_atomic_spheres_μB": {"Co": 2.63}}, "structure": {"cell": {"a": 8.484, "b": 7.591, "c": 12.187, "beta": 129.92}, "sites": [["Ho", "4e", 0.0589, 0.1843, 0.2418], ["Co", "4e", 0.4684, 0.5967, 0.8692], ["B", "4e", 0.0825, 0.6752, 0.6023], ["B", "4e", 0.151, 0.6024, 0.9893], ["B", "4e", 0.2801, 0.0325, 0.0569], ["B", "4e", 0.3356, 0.5729, 0.252], ["B", "4e", 0.4748, 0.188, 0.9097], ["O", "4e", 0.0245, 0.7322, 0.9764], ["O", "4e", 0.0999, 0.1113, 0.921], ["O", "4e", 0.114, 0.5564, 0.8686], ["O", "4e", 0.1874, 0.7038, 0.2258], ["O", "4e", 0.2295, 0.5281, 0.6481], ["O", "4e", 0.3053, 0.5325, 0.1201], ["O", "4e", 0.31, 0.0932, 0.7988], ["O", "4e", 0.3307, 0.6245, 0.5104], ["O", "4e", 0.4191, 0.1519, 0.4274], ["O", "4e", 0.4589, 0.1478, 0.1416]], "relaxed_in": "r²SCAN+U (U = 2.3 eV on Co)", "starting_structure": "a measured one from the Crystallography Open Database"}, "ground_state": {"method": "r²SCAN+U", "program": "our DFT code", "energy_above_hull_meV_per_atom": 2, "band_gap_eV": 3.93, "magnetic_order_without_4f_moments": "ferromagnetic", "kind_of_order_is_decided_in_this_method": false}, "notes_on_the_results": {"notes": ["Both edges belong to the minority spin.", "The valence bands are as high at a point near k = (0.5, 0.38, 0), to within 0.01 eV.", "The conduction bands are as low at the zone-boundary point k = (0.5, 0, 0), to within 0.01 eV.", "The remaining notes are on the crystal's structure and ground state.", "The magnetic order is undecided, since the lowest states are too close to rank with confidence."]}, "run_times": {"this_property": ["Our DFT code, HSE06 single point with band energies (68 atoms, 12 k-points, bands at 9 k-points, spin-polarised): 22 min on 32 vCPUs (AMD EPYC)."]}}